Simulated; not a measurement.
{"formula": "C7H6ClN5Zn", "space_group": "Cc", "property": "refractive index and optical absorption", "method": {"name": "r²SCAN+rVV10 by independent particles, moved to HSE06's gap, without excitons, local fields, phonons or spin–orbit coupling", "program": "dft", "known_error": "In our tests on 54 crystals with direct gaps over 1.2 eV, it missed the refractive index measured below the gap by 3% on average, while Abbe numbers were about a quarter too high, and absorption near the edge was often only half the measured."}, "notes": ["Local fields, which are strong in a molecule or a molecular ion, would lower the index most along its bonds, and can halve the birefringence.", "The onsets rest on HSE06's gap, which is too narrow in such halides, and leave out excitons, which lower a real edge and so take back part of that error. In our tests on five, that gap lay from 1.5 eV under the measured edge of absorption to 0.3 above it.", "The remaining notes are on the crystal's structure and ground state.", "The gap in r²SCAN+rVV10 is typically 20 to 30% too narrow, by our tests."], "values": {"refractive_index_at_long_wavelengths": 1.73, "electronic_permittivity": 2.99, "refractive_index_at_589_nm": 1.76, "refractive_index_at_589_nm_by_polarisation": {"at 42° from c": 1.65, "at 31° from a": 1.81, "along b": 1.83}, "birefringence_at_long_wavelengths": 0.164, "birefringence_at_589_nm": 0.183, "abbe_number": 30, "onset_of_direct_absorption_at_1_per_μm_eV": 4.56, "onset_above_band_gap_eV": 0.0, "onset_of_direct_absorption_at_10_per_μm_eV": 4.98, "direct_absorption_at_589_nm_per_μm": 0, "efficiency_of_an_ideal_solar_cell_0.5_μm_thick_by_direct_absorption_percent": 0.0}, "structure": {"cell": {"a": 7.047, "b": 15.741, "c": 8.455, "beta": 101.37}, "sites": [["Zn", "4a", 0.0004, 0.1394, 0.0019], ["C", "4a", 0.049, 0.4838, 0.6748], ["C", "4a", 0.0897, 0.4304, 0.1629], ["C", "4a", 0.1709, 0.4249, 0.6259], ["C", "4a", 0.2518, 0.4057, 0.1034], ["C", "4a", 0.2589, 0.2608, 0.2231], ["C", "4a", 0.3082, 0.3138, 0.0916], ["C", "4a", 0.3667, 0.4688, 0.056], ["N", "4a", 0.1327, 0.1652, 0.353], ["N", "4a", 0.1385, 0.1948, 0.2042], ["N", "4a", 0.2442, 0.2116, 0.4582], ["N", "4a", 0.326, 0.2722, 0.3805], ["N", "4a", 0.3265, 0.4485, 0.567], ["H", "4a", -0.0053, 0.3836, 0.2006], ["H", "4a", 0.1454, 0.3571, 0.6315], ["H", "4a", 0.2381, 0.2865, 0.9756], ["H", "4a", 0.4641, 0.3104, 0.0963], ["H", "4a", 0.4236, 0.0366, 0.2209], ["H", "4a", 0.4941, 0.4531, 0.0078], ["Cl", "4a", 0.2102, 0.0928, 0.8616]], "relaxed_in": "r²SCAN+rVV10", "starting_structure": "a measured one from the Crystallography Open Database"}, "ground_state": {"method": "r²SCAN+rVV10", "program": "dft", "energy_above_hull_meV_per_atom": 230, "magnetic_order": "none"}, "notes_on_the_results": {"notes": ["Every transition is moved up by 0.86 eV, which makes the least direct gap 4.56 eV, as in HSE06. That is also its band gap.", "The transition across r²SCAN+rVV10's least direct gap, at Γ, is weak: its Kane energy 2|p|²/m is 0.41 eV, as a mean over polarisations. The first transition at that point whose mean Kane energy is 1 eV or more lies 1.58 eV higher.", "Some polarisation reaches 1 per μm at 4.56 eV, and at 4.94 eV all of them do, a spread of 0.38 eV. The first polarisation lies at 4° from a and the last nearly perpendicular to the ab plane, 89° apart.", "Up to 12 eV, the mean ε₂, smoothed, has peaks of 1.5 at 5.1 eV, 3.5 at 6.4 eV, 2.7 at 7.1 eV and 1.5 at 8.6 eV."]}, "run_times": {"this_property": ["HSE06 single point with band energies (40 atoms, 12 k-points, bands at 4 k-points): 42 s on 16 vCPUs (AMD EPYC).", "r²SCAN+rVV10 single point with independent-particle optics, 2 runs (40 atoms, 45 k-points): 45 s (1 k-point for the optics, 64 empty bands) and 4.0 min (106 empty bands) on 16 vCPUs (AMD EPYC).", "Together these used 87 vCPU-minutes."]}}